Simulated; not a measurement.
{"material": "Mo₂B on O-terminated diamond(110)", "family": "contacts to diamond", "design": {"semiconductor": "diamond", "face": "(110)", "contact": "Mo2B", "termination": "O"}, "name": "Mo₂B on O-terminated diamond(110)", "semiconductor": "diamond", "semiconductor_face": "(110)", "contact": "Mo2B", "contact_structure": "relaxed from COD 1511240", "contact_space_group": "I4/mcm", "spin": "none, so any magnetic order is left out", "terminating_element": "O", "segregated_element": null, "method": "Periodic cells of alternating semiconductor and contact, each with two interfaces and its own orientation of the contact, which takes the strain. The learned potential PET-MAD chose each cell's endings and arrangement. Our DFT code then relaxed all but the semiconductor's middle in r²SCAN (PAW, 480 eV). A barrier joins r²SCAN's Fermi level to the bulk's HSE06 band edges through the electrostatic potential in that middle, with spin–orbit coupling in the valence edge. It and the interface energy are means of the cell's two interfaces. The interface energy is against the bulk semiconductor and the strained contact, whose strain energy is the learned potential's, at the chemical potentials given, which are in the middle of any range that is left free, and against the pure element for any added atoms. That with no reservoir has each cell at the potentials that favour it least, of those that the two crystals allow. A relaxation has settled once its forces are under 0.12 eV/Å and the next step promises under 0.03 eV, or once they are under 0.35 eV/Å and two steps have gained under 0.03 eV.", "check_against_measurements": {"summary": "This method failed its comparison with measurements on such contacts. Against published hole barriers of 38 contacts on bare or terminated diamond, it was 0.62 eV off (root mean square), and 0.31 eV too high on average. The difference between two contacts or terminations was 0.66 eV off, which ties with the 0.67 eV of predicting none. Compounds and interface energies are unchecked. That comparison came before terminated faces were made to keep their order, and a rerun of most of those cases was no better. The calculated gap is 5.30 eV, against a measured 5.47 (as quoted by Baumann and Nemanich, Journal of Applied Physics 83, 2072, 1998). So these values are this method's, and aren't known to be a real contact's.", "properties": {}}, "notes": ["with one cell, the barrier is that of the arrangement found, and another search could give a different one", "the interface energy includes the added atoms' binding, against their own gas or crystal, so it can be negative", "every interface is clean and at 0 K; the search lets the outer 3 to 4 Å of each crystal mix, which for a reactive metal can take up most or all of the contact, as that may be only 11 Å thick", "the search is short and can miss the lowest arrangement, and the barriers have no image lowering or band bending", "the k-mesh is shifted to leave out the zone's centre, so states at a band's very edge aren't sampled; a negative barrier means that the Fermi level lies in the band, and its size is rough", "VASP supplied the band edges' small steps from the k-mesh to the true extrema, and the spin–orbit shift", "each face has one terminating atom for each of its outer atoms, and the search favoured arrangements that keep that layer on it under the contact"], "caution": "Some of these results are doubtful; see the notes after them.", "electron_barrier_eV": 2.87, "hole_barrier_eV": 2.43, "hse06_band_gap_eV": 5.3, "interface_energy_J_per_m2": -1.03, "interface_energy_with_no_reservoir_J_per_m2": -0.74, "values_are": "means over the cells", "cells_without_a_result": 0, "barrier_standard_error_eV": 0.52, "barrier_standard_error_is": "from the 0.52 eV by which such a contact's cells usually scatter", "chemical_potentials_against_the_elements_eV": {"C": 0.0, "Mo": -0.25, "B": -0.49}, "cells": [{"contact_face": "(100)", "contact_strains_percent": [6.0, -3.6], "area_angstrom2": 53.8, "formula": "C168B24Mo40O24", "electron_barrier_eV": 2.87, "hole_barrier_eV": 2.43, "interface_energy_J_per_m2": -1.03, "k_mesh": [6, 4, 1], "largest_force_eV_per_angstrom": 0.25, "relaxation_settled": true, "thickest_mixed_layer_angstrom": 0.0, "contact_atoms": 64, "contact_atoms_over_3.6_angstrom_from_the_semiconductors": 49, "structure_from_the_learned_potential": {"lattice_angstrom": [[5.035, 0.0, 0.0], [0.0, 10.682, 0.0], [1.04, -1.527, 34.617]], "species": ["B", "B", "B", "B", "Mo", "Mo", "Mo", "Mo", "Mo", "Mo", "Mo", "Mo", "O", "B", "B", "B", "B", "O", "O", "O", "O", "O", "O", "O", "O", "O", "O", "O", "C", "C", "C", "C", "C", "C", "C", "C", "C", "C", "C", "C", "C", "C", "C", "C", "C", "C", "C", "C", "C", "C", "C", "C", "C", "C", "C", "C", "C", "C", "C", "C", "C", "C", "C", "C", "C", "C", "C", "C", "C", "C", "C", "C", "C", "C", "C", "C", "C", "C", "C", "C", "C", "C", "C", "C", "C", "C", "C", "C", "C", "C", "C", "C", "C", "C", "C", "C", "C", "C", "C", "C", "C", "C", "C", "C", "C", "C", "C", "C", "C", "C", "C", "C", "C", "C", "C", "C", "C", "C", "C", "C", "C", "C", "C", "C", "C", "C", "C", "C", "C", "C", "C", "C", "C", "C", "C", "C", "C", "C", "C", "C", "C", "C", "C", "C", "C", "C", "C", "C", "C", "C", "C", "C", "C", "C", "C", "C", "C", "C", "C", "C", "C", "C", "C", "C", "C", "C", "C", "C", "C", "C", "C", "C", "C", "C", "C", "C", "C", "C", "C", "C", "C", "C", "C", "C", "C", "C", "C", "C", "C", "C", "C", "C", "C", "C", "C", "C", "O", "O", "O", "O", "O", "O", "O", "O", "O", "O", "O", "O", "B", "B", "B", "B", "Mo", "Mo", "Mo", "Mo", "Mo", "Mo", "Mo", "Mo", "B", "B", "B", "B", "Mo", "Mo", "Mo", "Mo", "Mo", "Mo", "Mo", "Mo", "B", "B", "B", "B", "Mo", "Mo", "Mo", "Mo", "Mo", "Mo", "Mo", "Mo", "B", "B", "B", "B", "Mo", "Mo", "Mo", "Mo", "Mo", "Mo", "Mo", "Mo"], "cartesian_positions_angstrom": [[3.655, 0.498, -14.739], [1.684, 0.481, -14.712], [1.564, 5.854, -14.526], [3.704, 5.845, -14.516], [0.113, 9.478, -13.74], [0.152, 4.193, -13.721], [2.635, 7.705, -13.659], [2.599, 2.348, -13.758], [0.17, 1.326, -13.189], [0.1, 6.667, -12.777], [2.654, 10.402, -12.702], [2.6, 5.272, -12.351], [3.518, 1.421, -12.256], [1.268, 8.659, -12.024], [3.929, 8.606, -11.99], [1.36, 3.504, -11.435], [3.766, 3.444, -11.411], [5.111, 2.962, -11.745], [0.031, 6.548, -10.876], [1.284, 4.633, -10.661], [2.553, 6.59, -10.832], [2.514, 2.766, -10.79], [3.809, 4.606, -10.674], [1.257, 8.473, -10.704], [3.895, 8.42, -10.667], [2.724, 10.494, -10.693], [0.987, 1.035, -10.481], [4.936, 0.142, -10.416], [0.015, 6.166, -9.546], [2.539, 6.151, -9.529], [1.272, 5.304, -9.424], [3.791, 5.289, -9.432], [1.289, 9.044, -9.479], [2.57, 9.871, -9.476], [3.828, 9.016, -9.451], [2.474, 2.498, -9.376], [0.033, 9.906, -9.334], [4.955, 2.548, -9.191], [1.149, 1.74, -9.28], [3.785, 1.841, -9.167], [0.017, 7.15, -8.298], [2.531, 7.144, -8.297], [1.277, 8.039, -8.266], [3.797, 8.027, -8.265], [3.769, 4.427, -8.184], [1.248, 4.42, -8.19], [2.495, 3.546, -8.197], [5.015, 3.58, -8.138], [2.52, 0.008, -8.149], [3.764, 0.851, -8.09], [1.248, 0.87, -8.071], [0.001, 0.013, -8.076], [2.51, 6.252, -6.975], [5.04, 6.237, -6.987], [3.763, 5.362, -6.951], [1.258, 5.349, -6.954], [1.26, 8.89, -6.936], [3.783, 8.887, -6.944], [2.515, 9.765, -6.921], [2.512, 2.667, -6.899], [5.019, 2.678, -6.864], [-0.002, 9.772, -6.89], [1.253, 1.793, -6.861], [3.768, 1.775, -6.857], [-0.004, 7.126, -5.702], [2.519, 7.114, -5.682], [1.264, 7.994, -5.687], [3.773, 4.463, -5.67], [1.255, 4.468, -5.662], [3.769, 8.003, -5.685], [2.511, 3.579, -5.666], [-0.002, 3.579, -5.64], [2.511, -0.015, -5.646], [3.768, 0.88, -5.625], [1.252, 0.886, -5.632], [-0.005, 10.67, -5.635], [3.779, 5.347, -4.411], [2.519, 6.229, -4.408], [5.032, 6.241, -4.422], [1.254, 5.354, -4.404], [1.252, 8.892, -4.412], [2.514, 9.777, -4.396], [3.775, 8.891, -4.406], [2.516, 2.678, -4.4], [5.034, 2.678, -4.394], [1.259, 1.787, -4.39], [3.774, 1.784, -4.385], [-0.005, 9.783, -4.394], [0.0, 7.121, -3.147], [3.777, 4.451, -3.147], [0.0, 0.0, -3.147], [3.777, 8.011, -3.147], [0.0, 3.561, -3.147], [3.777, 0.89, -3.147], [2.518, 7.121, -3.147], [1.259, 4.451, -3.147], [2.518, 0.0, -3.147], [1.259, 8.011, -3.147], [2.518, 3.561, -3.147], [1.259, 0.89, -3.147], [1.259, 8.902, -1.888], [0.0, 6.231, -1.888], [1.259, 1.78, -1.888], [0.0, 9.792, -1.888], [1.259, 5.341, -1.888], [0.0, 2.67, -1.888], [3.777, 8.902, -1.888], [2.518, 6.231, -1.888], [3.777, 1.78, -1.888], [2.518, 9.792, -1.888], [3.777, 5.341, -1.888], [2.518, 2.67, -1.888], [2.518, 0.0, -0.629], [1.259, 8.011, -0.629], [2.518, 3.561, -0.629], [1.259, 0.89, -0.629], [2.518, 7.121, -0.629], [1.259, 4.451, -0.629], [0.0, 0.0, -0.629], [3.777, 8.011, -0.629], [0.0, 3.561, -0.629], [3.777, 0.89, -0.629], [0.0, 7.121, -0.629], [3.777, 4.451, -0.629], [3.777, 1.78, 0.629], [2.518, 9.792, 0.629], [3.777, 5.341, 0.629], [2.518, 2.67, 0.629], [3.777, 8.902, 0.629], [2.518, 6.231, 0.629], [1.259, 1.78, 0.629], [0.0, 9.792, 0.629], [1.259, 5.341, 0.629], [0.0, 2.67, 0.629], [1.259, 8.902, 0.629], [0.0, 6.231, 0.629], [0.0, 3.561, 1.888], [3.777, 0.89, 1.888], [0.0, 7.121, 1.888], [3.777, 4.451, 1.888], [0.0, 0.0, 1.888], [3.777, 8.011, 1.888], [2.518, 3.561, 1.888], [1.259, 0.89, 1.888], [2.518, 7.121, 1.888], [1.259, 4.451, 1.888], [2.518, 0.0, 1.888], [1.259, 8.011, 1.888], [1.259, 5.341, 3.147], [0.0, 2.67, 3.147], [1.259, 8.902, 3.147], [0.0, 6.231, 3.147], [1.259, 1.78, 3.147], [0.0, 9.792, 3.147], [3.777, 5.341, 3.147], [2.518, 2.67, 3.147], [3.777, 8.902, 3.147], [2.518, 6.231, 3.147], [3.777, 1.78, 3.147], [2.518, 9.792, 3.147], [3.776, 4.452, 4.386], [1.263, 8.017, 4.398], [3.778, 8.014, 4.388], [1.26, 4.457, 4.397], [3.78, 0.896, 4.396], [1.265, 0.893, 4.396], [0.003, 3.569, 4.402], [2.522, 0.006, 4.413], [2.521, 7.126, 4.411], [5.038, 0.008, 4.416], [2.516, 3.562, 4.415], [0.004, 7.128, 4.419], [3.769, 8.914, 5.618], [3.785, 5.344, 5.623], [1.261, 8.916, 5.636], [1.264, 1.784, 5.633], [3.786, 1.791, 5.636], [1.26, 5.352, 5.64], [0.013, 2.642, 5.671], [2.515, 9.79, 5.693], [2.523, 6.202, 5.688], [2.524, 2.65, 5.698], [-0.002, 9.781, 5.701], [5.036, 6.222, 5.708], [1.267, 4.412, 6.81], [3.749, 8.008, 6.811], [3.802, 4.43, 6.81], [1.269, 8.006, 6.824], [3.777, 0.93, 6.872], [1.258, 0.923, 6.877], [0.01, 3.567, 6.893], [2.522, 0.11, 6.92], [2.535, 3.619, 6.938], [2.51, 7.155, 6.927], [5.026, 0.075, 6.933], [-0.012, 7.214, 6.977], [3.727, 8.801, 7.884], [3.948, 5.235, 7.911], [1.265, 1.707, 7.94], [1.328, 8.803, 7.94], [3.764, 1.706, 7.967], [1.233, 5.154, 8.001], [2.478, 6.898, 8.363], [2.51, 10.522, 8.416], [5.005, 3.39, 8.423], [5.012, 7.007, 8.424], [0.007, 10.506, 8.428], [2.563, 3.448, 8.494], [2.594, 9.152, 8.582], [-0.001, 4.75, 8.747], [2.08, 4.602, 9.101], [4.973, 9.651, 9.506], [3.786, 0.819, 9.752], [1.231, 2.411, 9.807], [1.177, 7.828, 9.801], [3.652, 6.199, 9.862], [3.717, 3.457, 10.81], [1.088, 5.164, 10.912], [3.624, 8.765, 10.922], [1.261, 10.645, 10.966], [4.839, 1.662, 11.707], [4.945, 7.007, 11.716], [2.635, 1.684, 11.713], [2.346, 6.958, 11.723], [3.704, 10.546, 12.707], [3.664, 5.225, 12.636], [1.166, 8.747, 12.676], [1.174, 3.366, 12.678], [1.186, 0.752, 13.517], [1.153, 6.065, 13.578], [3.701, 2.564, 13.564], [3.677, 7.875, 13.565], [4.864, 4.332, 14.486], [4.922, 9.662, 14.495], [2.5, 4.327, 14.486], [2.456, 9.663, 14.493], [1.172, 2.604, 15.398], [1.167, 7.91, 15.394], [3.694, 0.756, 15.434], [3.682, 6.098, 15.476], [3.689, 3.376, 16.335], [3.688, 8.708, 16.311], [1.166, 5.184, 16.283], [1.172, 10.548, 16.272], [2.266, 6.987, 17.245], [2.28, 1.687, 17.228], [5.102, 6.988, 17.244], [5.096, 1.685, 17.232], [3.683, 5.266, 18.157], [3.69, 10.654, 18.063], [1.171, 3.483, 18.277], [1.171, 8.801, 18.205], [1.161, 6.037, 19.114], [1.184, 0.706, 19.073], [3.684, 7.829, 18.978], [3.685, 2.552, 19.0]]}, "structure_relaxed_in_r2scan": {"lattice_angstrom": [[5.035, 0.0, 0.0], [0.0, 10.682, 0.0], [1.135, -1.536, 34.85]], "species": ["B", "B", "B", "B", "Mo", "Mo", "Mo", "Mo", "Mo", "Mo", "Mo", "Mo", "O", "B", "B", "B", "B", "O", "O", "O", "O", "O", "O", "O", "O", "O", "O", "O", "C", "C", "C", "C", "C", "C", "C", "C", "C", "C", "C", "C", "C", "C", "C", "C", "C", "C", "C", "C", "C", "C", "C", "C", "C", "C", "C", "C", "C", "C", "C", "C", "C", "C", "C", "C", "C", "C", "C", "C", "C", "C", "C", "C", "C", "C", "C", "C", "C", "C", "C", "C", "C", "C", "C", "C", "C", "C", "C", "C", "C", "C", "C", "C", "C", "C", "C", "C", "C", "C", "C", "C", "C", "C", "C", "C", "C", "C", "C", "C", "C", "C", "C", "C", "C", "C", "C", "C", "C", "C", "C", "C", "C", "C", "C", "C", "C", "C", "C", "C", "C", "C", "C", "C", "C", "C", "C", "C", "C", "C", "C", "C", "C", "C", "C", "C", "C", "C", "C", "C", "C", "C", "C", "C", "C", "C", "C", "C", "C", "C", "C", "C", "C", "C", "C", "C", "C", "C", "C", "C", "C", "C", "C", "C", "C", "C", "C", "C", "C", "C", "C", "C", "C", "C", "C", "C", "C", "C", "C", "C", "C", "C", "C", "C", "C", "C", "C", "C", "O", "O", "O", "O", "O", "O", "O", "O", "O", "O", "O", "O", "B", "B", "B", "B", "Mo", "Mo", "Mo", "Mo", "Mo", "Mo", "Mo", "Mo", "B", "B", "B", "B", "Mo", "Mo", "Mo", "Mo", "Mo", "Mo", "Mo", "Mo", "B", "B", "B", "B", "Mo", "Mo", "Mo", "Mo", "Mo", "Mo", "Mo", "Mo", "B", "B", "B", "B", "Mo", "Mo", "Mo", "Mo", "Mo", "Mo", "Mo", "Mo"], "cartesian_positions_angstrom": [[3.637, 0.454, -14.766], [1.642, 0.436, -14.757], [1.572, 5.838, -14.569], [3.65, 5.825, -14.556], [0.11, 9.455, -13.741], [0.109, 4.292, -13.695], [2.609, 7.679, -13.684], [2.566, 2.303, -13.828], [0.142, 1.325, -13.242], [0.075, 6.63, -12.78], [2.626, 10.426, -12.73], [2.6, 5.312, -12.33], [3.509, 1.461, -12.277], [1.308, 8.751, -12.012], [3.915, 8.644, -12.013], [1.373, 3.524, -11.462], [3.763, 3.449, -11.408], [5.12, 2.995, -11.825], [0.032, 6.559, -10.856], [1.257, 4.617, -10.639], [2.539, 6.591, -10.799], [2.507, 2.771, -10.789], [3.811, 4.602, -10.654], [1.252, 8.487, -10.701], [3.865, 8.448, -10.685], [2.724, 10.549, -10.669], [0.968, 1.06, -10.486], [4.923, 0.162, -10.41], [0.013, 6.17, -9.554], [2.535, 6.153, -9.522], [1.265, 5.295, -9.429], [3.791, 5.292, -9.427], [1.291, 9.062, -9.489], [2.57, 9.894, -9.484], [3.826, 9.029, -9.473], [2.475, 2.516, -9.366], [0.034, 9.918, -9.345], [4.948, 2.565, -9.206], [1.146, 1.747, -9.266], [3.78, 1.832, -9.155], [0.015, 7.15, -8.303], [2.531, 7.152, -8.294], [1.274, 8.041, -8.278], [3.799, 8.033, -8.272], [3.765, 4.432, -8.188], [1.246, 4.431, -8.192], [2.492, 3.555, -8.196], [5.012, 3.586, -8.153], [2.53, 0.005, -8.149], [3.774, 0.843, -8.098], [1.26, 0.859, -8.083], [0.005, 0.004, -8.07], [2.52, 6.242, -6.982], [5.042, 6.24, -6.989], [3.772, 5.353, -6.954], [1.26, 5.35, -6.957], [1.268, 8.882, -6.942], [3.784, 8.883, -6.943], [2.522, 9.766, -6.93], [2.51, 2.669, -6.901], [5.033, 2.673, -6.875], [0.006, 9.765, -6.891], [1.259, 1.778, -6.872], [3.775, 1.788, -6.862], [0.002, 7.115, -5.699], [2.522, 7.115, -5.696], [1.264, 7.995, -5.686], [3.776, 4.466, -5.67], [1.258, 4.467, -5.67], [3.78, 7.999, -5.686], [2.516, 3.576, -5.664], [-0.002, 3.575, -5.651], [2.518, -0.014, -5.657], [3.775, 0.88, -5.636], [1.259, 0.882, -5.636], [0.001, 10.666, -5.639], [3.773, 5.348, -4.411], [2.516, 6.235, -4.418], [5.034, 6.233, -4.419], [1.258, 5.347, -4.411], [1.262, 8.892, -4.414], [2.519, 9.783, -4.405], [3.778, 8.893, -4.412], [2.517, 2.674, -4.402], [5.035, 2.675, -4.396], [1.259, 1.78, -4.395], [3.776, 1.782, -4.394], [0.002, 9.782, -4.396], [0.0, 7.121, -3.147], [3.777, 4.451, -3.147], [0.0, 0.0, -3.147], [3.777, 8.011, -3.147], [0.0, 3.561, -3.147], [3.777, 0.89, -3.147], [2.518, 7.121, -3.147], [1.259, 4.451, -3.147], [2.518, 0.0, -3.147], [1.259, 8.011, -3.147], [2.518, 3.561, -3.147], [1.259, 0.89, -3.147], [1.259, 8.902, -1.888], [0.0, 6.231, -1.888], [1.259, 1.78, -1.888], [0.0, 9.792, -1.888], [1.259, 5.341, -1.888], [0.0, 2.67, -1.888], [3.777, 8.902, -1.888], [2.518, 6.231, -1.888], [3.777, 1.78, -1.888], [2.518, 9.792, -1.888], [3.777, 5.341, -1.888], [2.518, 2.67, -1.888], [2.518, 0.0, -0.629], [1.259, 8.011, -0.629], [2.518, 3.561, -0.629], [1.259, 0.89, -0.629], [2.518, 7.121, -0.629], [1.259, 4.451, -0.629], [0.0, 0.0, -0.629], [3.777, 8.011, -0.629], [0.0, 3.561, -0.629], [3.777, 0.89, -0.629], [0.0, 7.121, -0.629], [3.777, 4.451, -0.629], [3.777, 1.78, 0.629], [2.518, 9.792, 0.629], [3.777, 5.341, 0.629], [2.518, 2.67, 0.629], [3.777, 8.902, 0.629], [2.518, 6.231, 0.629], [1.259, 1.78, 0.629], [0.0, 9.792, 0.629], [1.259, 5.341, 0.629], [0.0, 2.67, 0.629], [1.259, 8.902, 0.629], [0.0, 6.231, 0.629], [0.0, 3.561, 1.888], [3.777, 0.89, 1.888], [0.0, 7.121, 1.888], [3.777, 4.451, 1.888], [0.0, 0.0, 1.888], [3.777, 8.011, 1.888], [2.518, 3.561, 1.888], [1.259, 0.89, 1.888], [2.518, 7.121, 1.888], [1.259, 4.451, 1.888], [2.518, 0.0, 1.888], [1.259, 8.011, 1.888], [1.259, 5.341, 3.147], [0.0, 2.67, 3.147], [1.259, 8.902, 3.147], [0.0, 6.231, 3.147], [1.259, 1.78, 3.147], [0.0, 9.792, 3.147], [3.777, 5.341, 3.147], [2.518, 2.67, 3.147], [3.777, 8.902, 3.147], [2.518, 6.231, 3.147], [3.777, 1.78, 3.147], [2.518, 9.792, 3.147], [3.778, 4.45, 4.393], [1.258, 8.02, 4.426], [3.777, 8.025, 4.419], [1.257, 4.453, 4.392], [3.774, 0.878, 4.398], [1.256, 0.879, 4.397], [0.0, 3.567, 4.358], [2.515, 0.001, 4.424], [2.518, 7.122, 4.439], [5.035, 0.0, 4.429], [2.517, 3.566, 4.363], [-0.003, 7.122, 4.448], [3.773, 8.935, 5.673], [3.771, 5.314, 5.692], [1.262, 8.938, 5.688], [1.246, 1.792, 5.598], [3.775, 1.794, 5.601], [1.251, 5.317, 5.687], [-0.01, 2.654, 5.575], [2.518, 9.83, 5.741], [2.514, 6.184, 5.731], [2.507, 2.647, 5.579], [0.0, 9.818, 5.754], [5.031, 6.193, 5.752], [1.236, 4.264, 6.849], [3.762, 8.02, 6.864], [3.755, 4.252, 6.861], [1.281, 8.009, 6.874], [3.774, 1.045, 6.929], [1.26, 1.058, 6.937], [-0.017, 3.524, 6.718], [2.521, 0.2, 6.987], [2.495, 3.518, 6.726], [2.527, 7.139, 6.95], [5.035, 0.168, 7.016], [-0.004, 7.188, 6.998], [3.753, 8.776, 7.974], [3.742, 4.838, 8.172], [1.269, 1.947, 7.975], [1.355, 8.764, 8.023], [3.761, 1.872, 8.014], [1.192, 4.848, 8.145], [2.489, 6.749, 8.316], [2.526, 10.574, 8.41], [4.908, 3.371, 9.464], [5.035, 6.846, 8.364], [0.015, 10.564, 8.45], [2.354, 3.713, 9.738], [2.614, 9.202, 8.636], [-0.014, 4.662, 9.042], [2.443, 4.855, 8.942], [5.075, 9.703, 9.556], [3.8, 0.826, 9.891], [1.22, 2.087, 10.176], [1.197, 7.789, 9.859], [3.772, 6.403, 10.078], [3.796, 3.428, 11.139], [1.285, 5.265, 11.012], [3.703, 8.732, 11.024], [1.277, 10.572, 11.202], [4.823, 1.571, 11.938], [5.11, 7.012, 11.919], [2.741, 1.587, 11.94], [2.369, 6.977, 11.887], [3.794, 10.477, 12.943], [3.792, 5.24, 12.865], [1.237, 8.712, 12.906], [1.266, 3.337, 12.882], [1.262, 0.738, 13.746], [1.258, 6.022, 13.753], [3.768, 2.543, 13.79], [3.764, 7.861, 13.755], [4.974, 4.304, 14.709], [5.036, 9.633, 14.728], [2.559, 4.302, 14.715], [2.493, 9.627, 14.71], [1.243, 2.549, 15.616], [1.246, 7.872, 15.602], [3.763, 0.694, 15.639], [3.759, 6.078, 15.665], [3.759, 3.364, 16.519], [3.753, 8.677, 16.512], [1.24, 5.16, 16.486], [1.247, 10.534, 16.498], [2.331, 6.964, 17.458], [2.406, 1.667, 17.417], [5.181, 6.969, 17.444], [5.107, 1.662, 17.417], [3.754, 5.253, 18.374], [3.759, 10.615, 18.271], [1.244, 3.439, 18.474], [1.243, 8.79, 18.431], [1.227, 5.994, 19.321], [1.248, 0.721, 19.264], [3.761, 7.798, 19.186], [3.746, 2.526, 19.198]]}}], "notes_on_the_results": {"notes": ["in cell 1 some or most of the terminating atoms have left the carbon, so the face is no longer as it's named", "the search could add or remove atoms at the chemical potentials given, as if from a reservoir, and the interface energy includes what that gained; had the two crystals been their only source, with pure elements left over, the same cells would give −0.74 J/m², or less if those elements reacted in turn"]}, "run_times": ["structure search with the learned potential PET-MAD (256 atoms): 1,170 s on 16 vCPUs (Intel Xeon).", "r²SCAN relaxation in our DFT code (256 atoms): 1,827 s on 16 vCPUs (Intel Xeon).", "r²SCAN single point in our DFT code (256 atoms): 2,585 s on 16 vCPUs (Intel Xeon)."]}